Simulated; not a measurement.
{"formula": "HfTiO4", "space_group": "P1", "property": "orbital make-up of the electronic states", "method": {"name": "r²SCAN, with Löwdin's projections of the states", "program": "our DFT code", "known_error": "In our tests on 61 crystals, our DFT code and VASP agreed within 0.05 eV on a centre and 1 point on a share nine times in ten, but another choice of orbitals often changes a share by 10 to 60% of itself, and typically moves a centre by 0.1 eV, or by 0.3 for an early metal's d and 0.7 for a metal's p."}, "notes": ["Our DFT code projects the states on free atoms' orbitals, made orthogonal by Löwdin's method, and our own script averages over energy, so counts and shares are approximate.", "A shell's centre is the mean energy of the middle 80% of its filled states, over all its element's atoms, and its marks are the means around their 10% and 90% points. Its count includes its share of the bonds, so a formally empty shell has one too.", "What a shell has below the lowest energy that is counted, as in the 2s bands of N, O and F, is left out, so its count can be short.", "Energies are from the valence-band top, and states are counted down to −12 eV. A shell may have gaps between its marks, so its centre is a mean and needn't be a level. Weight in a distant band can pull a mark far out, and the centre too.", "The shares of the highest filled and the lowest empty state are means over any states that are degenerate with them. Those within 0.3 eV can differ, since a flatter band nearby can outweigh that state.", "The rest of the states lies in shells that aren't named, such as most elements' outer s, or in no orbital, as between the atoms. Most metals' empty p shells aren't projected on, so their neighbours' counts and shares take in part of that weight.", "These states are calculated without spin–orbit coupling, which would split Hf 5d.", "The remaining notes are on the crystal's structure and ground state.", "In a wide-gap oxide of Ti, V, Nb, Ta, Mo or W, the gap in r²SCAN is typically 0 to 15% below the measured edge of absorption, by our tests."], "structure": {"cell": {"a": 4.753, "b": 5.609, "c": 10.083, "alpha": 90.34, "beta": 91.18, "gamma": 90.11}, "sites": [["Hf", "1a", 0, 0, 0], ["Hf", "1a", 0.004, 0.0089, 0.4955], ["Hf", "1a", 0.0099, 0.3785, 0.7545], ["Hf", "1a", 0.5113, 0.5134, 0.4921], ["Ti", "1a", 0.0044, 0.3795, 0.2435], ["Ti", "1a", 0.5012, 0.8626, 0.7501], ["Ti", "1a", 0.5002, 0.8772, 0.2459], ["Ti", "1a", 0.5044, 0.515, 1.0023], ["O", "1a", 0.2124, 0.3056, 0.4047], ["O", "1a", 0.2282, 0.075, 0.1707], ["O", "1a", 0.2414, 0.2994, 0.9241], ["O", "1a", 0.2514, 0.0775, 0.6676], ["O", "1a", 0.2629, 0.5744, 0.1598], ["O", "1a", 0.2825, 0.5877, 0.659], ["O", "1a", 0.2755, 0.7895, 0.9046], ["O", "1a", 0.297, 0.8061, 0.4044], ["O", "1a", 0.7012, 0.8023, 0.0878], ["O", "1a", 0.7207, 0.5807, 0.8464], ["O", "1a", 0.7338, 0.7962, 0.5942], ["O", "1a", 0.7528, 0.5846, 0.327], ["O", "1a", 0.7567, 0.082, 0.3271], ["O", "1a", 0.77, 0.0725, 0.8292], ["O", "1a", 0.7727, 0.3116, 0.0832], ["O", "1a", 0.7896, 0.2965, 0.5833]], "relaxed_in": "r²SCAN", "starting_structure": "a calculated one from the Materials Project"}, "values": {"filled_shells": {"Hf 5d": {"electrons_per_atom": 1.6, "centre_eV": -3.24, "lower_mark_eV": -4.4, "upper_mark_eV": -1.2}, "Ti 3d": {"electrons_per_atom": 1.9, "centre_eV": -3.02, "lower_mark_eV": -4.3, "upper_mark_eV": -1.1}, "O 2p": {"electrons_per_atom": 4.9, "centre_eV": -2.2, "lower_mark_eV": -4.2, "upper_mark_eV": -0.5}}, "shares_within_0.3_eV_of_the_valence_band_top_percent": {"O 2p": 95, "Ti 3d": 2, "Hf 5d": 2, "the rest": 1}, "shares_within_0.3_eV_of_the_conduction_band_bottom_percent": {"Ti 3d": 87, "O 2p": 7, "Hf 5d": 4, "the rest": 2}, "shares_of_the_highest_filled_state_percent": {"O 2p": 97, "Ti 3d": 1, "Hf 5d": 1, "the rest": 1}, "shares_of_the_lowest_empty_state_percent": {"Ti 3d": 90, "O 2p": 6, "Hf 5d": 2, "the rest": 2}}, "ground_state": {"method": "r²SCAN", "program": "our DFT code", "energy_above_hull_meV_per_atom": 29, "magnetic_order": "none"}, "run_times": {"this_property": ["Our DFT code, r²SCAN single point with density of states (24 atoms, 90 k-points, 720-point k-mesh for the density of states): 2.9 min on 16 vCPUs (AMD EPYC)."]}}